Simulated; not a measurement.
{"material": "amorphous SiO₂/largely crystalline HfO₂ with an oxide layer of 75% Ba and 25% Pb", "family": "dipole layers between amorphous silica and largely crystalline hafnia", "design": {"dopant": "Pb", "codopant": "Ba", "share": 75}, "added_cations_1e14_per_cm2": {"Ba": 5.44, "Pb": 1.81}, "method": "Learned potentials made this structure. NEP89 quenched the two films, and PET-MAD relaxed them, and then, with every mass set to 25 u, melted the middle of the stack at 5000 K, held it at 3200 K for 4.5 ps, cooled it to 1400 K in 9 ps and then to 100 K, and relaxed it. r²SCAN at 500 eV (PAW, Γ point, dipole correction) then relaxed it for up to 12 steps, towards 0.12 eV/Å. Atoms tagged 0 stayed where the potentials put them, and those tagged 2 moved as one body. The undoped stacks' and crystalline oxides' values were calculated beforehand in the DFT code, with the same PAW files. A threshold shift is the vacuum step of a blank, which is the same stack with a layer of HfO₂, less this stack's.", "check_against_measurements": "This method missed its check: for six elements, differences between mean shifts were 0.32 V off, where 0.25 was allowed and predicting no change gives 0.44. That supports a large change's direction, and not its size. The other quantities are unchecked. No measured shift was compared for Ba. No measured shift was compared for Pb.", "limits": "There is no silicon channel, gate metal or fixed charge, and the layer was put at the interface by hand. The potentials have no explicit long-range electrostatics. PET-MAD's energies favour large dipoles more than r²SCAN's do, so it probably exaggerates differences between layers. The slab's free faces can set its gap. The melt's height is fixed by an assumed volume for each oxide, which the added thickness mostly repeats.", "note": "This is one small glass. Its step scatters from glass to glass by 0.6 to 1.2 V, depending on the layer, so only the mean of many is a prediction. A state's shares are as the DFT code divides it among the atoms, and another division would give other shares.", "zero_of_the_shifts": "The blank only adds HfO₂ to HfO₂, which should shift nothing, yet its vacuum step lies 0.26 ± 0.05 V from that of the stack with no layer, for an unknown cause. So the zero of these shifts is unsure by about that much, and those from the blank were mostly more negative than the measured ones.", "threshold_shift_of_all_cells_V": {"mean": -1.368, "standard_error": 0.085, "cells": 128, "mean_from_the_stack_with_no_layer": -1.103}, "r2SCAN": {"vacuum_step_hafnia_less_silica_eV": -0.282, "slab_gap_eV": 3.216, "highest_filled_state_shares": {"O": 0.82, "Si": 0.0, "Hf": 0.04, "Ba": 0.01, "Pb": 0.14}, "lowest_empty_state_shares": {"O": 0.42, "Si": 0.02, "Hf": 0.03, "Ba": 0.18, "Pb": 0.36}, "threshold_shift_V": -1.358, "largest_force_left_eV_per_angstrom": 0.087, "dopants": {"Ba": {"effective_coordination_number": 5.5, "oxygen_bond_angstrom": 2.708, "share_of_its_oxygens_on_Si": 0.54, "share_of_its_oxygens_on_Hf": 0.46}, "Pb": {"effective_coordination_number": 3.77, "oxygen_bond_angstrom": 2.374, "share_of_its_oxygens_on_Si": 0.22, "share_of_its_oxygens_on_Hf": 0.78}}, "Si_O_Si_bridges": 46, "oxygens_on_one_Si": 5, "O_O_bonds": 0}, "HSE06_on_that_structure": {"vacuum_step_hafnia_less_silica_eV": -0.378, "slab_gap_eV": 3.974}, "structure_from_the_learned_potentials": {"cell_angstrom": [10.5, 10.5, 30.0], "elements": "O O Si O Si O Si O O O O Si O Si O O Si O O O O O O Si O O O O Si O O O Si Si Si O O Si O O Si O Si O O Si Si O O Si O Si Si O Si Si O O O O O O O O O O O Si O O Si Si O O Hf Hf O O O Hf Hf O O O O Hf Hf O Hf O Hf Hf O O O O O O O Hf Hf O O O O O O O O O Hf Hf O O O Hf Hf O O Hf O Hf O O O O Hf O Hf Hf O Hf Hf O O O O O Hf O Hf O O O O Ba Ba O Ba O O Ba Pb O Ba O O O Pb Ba", "tags": "0000110011101101010100000011000010000101101100111010111101000110010010101112212211121221222121112122111121111221121212222122211122211222121212211111111111111111", "positions_angstrom": [[2.664, 7.051, 7.644], [5.564, 3.476, 8.115], [6.219, 0.589, 7.145], [2.446, 10.055, 9.055], [6.542, 6.389, 11.745], [6.682, 0.104, 10.736], [6.163, 3.412, 6.614], [1.375, 8.033, 5.611], [6.631, 9.924, 13.524], [4.252, 9.31, 11.884], [1.545, 5.433, 10.793], [8.824, 4.387, 7.432], [6.595, 6.281, 10.102], [5.753, 3.268, 11.48], [7.292, 1.156, 8.257], [1.992, 3.599, 12.667], [5.41, 6.345, 6.121], [3.972, 7.219, 9.98], [6.736, 7.254, 5.812], [0.024, 6.97, 12.283], [0.376, 8.959, 7.862], [8.032, 5.595, 8.112], [9.531, 3.603, 8.673], [0.558, 3.048, 8.695], [3.46, 4.846, 8.693], [6.916, 9.828, 6.41], [6.18, 4.705, 12.066], [6.914, 2.689, 10.499], [0.179, 8.973, 6.264], [4.008, 6.889, 5.427], [3.392, 2.081, 8.715], [5.607, 4.732, 5.797], [1.04, 4.044, 11.491], [7.649, 8.38, 6.602], [3.836, 6.4, 8.57], [9.908, 4.815, 6.292], [5.872, 1.86, 6.148], [9.37, 5.969, 11.675], [5.21, 6.528, 7.72], [1.309, 7.805, 9.992], [9.86, 0.407, 11.395], [7.77, 8.082, 8.213], [4.022, 7.777, 11.532], [9.126, 6.598, 10.189], [9.162, 8.438, 5.965], [3.307, 0.58, 8.093], [7.84, 6.748, 9.177], [0.337, 10.04, 10.445], [9.933, 4.432, 11.804], [0.934, 4.253, 6.186], [7.024, 8.086, 11.675], [4.21, 3.451, 8.979], [7.446, 1.282, 9.881], [5.375, 2.363, 12.733], [1.367, 6.936, 11.331], [7.13, 9.639, 11.985], [0.987, 2.714, 5.565], [4.407, 3.386, 10.573], [1.383, 4.032, 7.716], [1.86, 5.415, 5.553], [4.829, 0.07, 7.841], [1.096, 2.966, 10.22], [8.998, 1.262, 10.301], [2.594, 0.757, 6.638], [7.766, 3.491, 6.633], [8.753, 9.974, 12.192], [0.278, 0.039, 5.757], [2.464, 6.873, 6.024], [2.592, 7.375, 12.267], [0.528, 1.597, 7.946], [1.072, 9.215, 9.283], [1.073, 1.298, 6.416], [7.816, 3.205, 20.726], [0.602, 7.07, 20.884], [7.394, 5.242, 20.778], [2.52, 8.786, 24.152], [1.05, 8.789, 22.759], [0.161, 3.459, 20.862], [9.02, 8.797, 22.552], [2.522, 1.784, 24.152], [7.459, 8.934, 20.643], [9.053, 8.401, 19.63], [0.298, 5.314, 18.055], [1.374, 0.037, 24.573], [8.95, 3.168, 15.656], [2.521, 5.282, 24.15], [10.438, 3.535, 23.037], [4.674, 5.158, 17.233], [7.774, 5.288, 24.136], [3.819, 7.035, 24.522], [5.184, 7.036, 23.047], [9.263, 6.87, 18.202], [3.818, 0.035, 24.527], [5.143, 3.503, 20.91], [7.066, 7.112, 21.345], [7.98, 7.834, 17.042], [9.021, 1.786, 22.554], [3.331, 2.804, 18.429], [1.053, 5.285, 22.754], [5.182, 0.036, 23.049], [0.694, 5.218, 20.051], [7.726, 5.398, 17.333], [7.867, 0.512, 20.303], [6.02, 5.664, 19.376], [3.766, 8.79, 22.566], [4.271, 7.851, 17.797], [2.548, 9.468, 19.634], [8.794, 2.455, 18.35], [0.004, 0.019, 20.932], [6.296, 8.788, 22.753], [5.185, 3.535, 23.046], [9.504, 1.814, 20.114], [9.054, 5.68, 19.834], [6.298, 1.784, 22.76], [5.834, 7.353, 15.423], [10.439, 7.037, 23.035], [4.472, 9.433, 18.989], [9.071, 7.04, 24.505], [6.628, 0.034, 24.571], [7.773, 8.788, 24.138], [9.024, 5.288, 22.552], [4.537, 2.094, 16.947], [1.374, 3.536, 24.573], [9.069, 0.039, 24.515], [3.77, 1.783, 22.566], [4.573, 0.199, 17.512], [0.633, 8.845, 19.944], [5.975, 2.714, 18.506], [7.776, 1.785, 24.142], [10.436, 0.039, 23.039], [3.818, 3.532, 24.522], [6.072, 6.858, 17.454], [6.346, 1.905, 20.323], [6.298, 5.288, 22.752], [6.629, 3.54, 24.568], [1.376, 7.034, 24.568], [6.3, 8.48, 19.092], [9.069, 3.538, 24.508], [7.632, 3.431, 17.087], [3.77, 5.282, 22.566], [4.396, 4.413, 19.142], [1.052, 1.788, 22.757], [6.63, 7.038, 24.566], [2.647, 5.296, 19.544], [5.298, 0.064, 20.692], [8.074, 2.246, 13.64], [8.243, 7.927, 14.6], [5.058, 6.814, 12.388], [2.363, 6.555, 17.093], [8.032, 6.095, 12.581], [0.147, 1.248, 12.467], [4.269, 4.29, 14.182], [4.776, 9.068, 14.45], [0.483, 8.01, 18.08], [0.725, 2.741, 16.848], [3.192, 2.48, 15.602], [6.144, 2.729, 15.844], [0.605, 1.432, 18.92], [2.368, 1.426, 20.258], [2.797, 1.2, 11.903]]}, "structure_after_r2SCAN": {"cell_angstrom": [10.5, 10.5, 30.0], "elements": "O O Si O Si O Si O O O O Si O Si O O Si O O O O O O Si O O O O Si O O O Si Si Si O O Si O O Si O Si O O Si Si O O Si O Si Si O Si Si O O O O O O O O O O O Si O O Si Si O O Hf Hf O O O Hf Hf O O O O Hf Hf O Hf O Hf Hf O O O O O O O Hf Hf O O O O O O O O O Hf Hf O O O Hf Hf O O Hf O Hf O O O O Hf O Hf Hf O Hf Hf O O O O O Hf O Hf O O O O Ba Ba O Ba O O Ba Pb O Ba O O O Pb Ba", "tags": "0000110011101101010100000011000010000101101100111010111101000110010010101112212211121221222121112122111121111221121212222122211122211222121212211111111111111111", "positions_angstrom": [[2.664, 7.051, 7.644], [5.564, 3.476, 8.115], [6.219, 0.589, 7.145], [2.446, 10.055, 9.055], [6.566, 6.405, 11.733], [6.682, 0.087, 10.646], [6.163, 3.412, 6.614], [1.375, 8.033, 5.611], [6.697, 10.149, 13.443], [4.341, 9.269, 11.931], [1.556, 5.447, 10.768], [8.824, 4.387, 7.432], [6.614, 6.352, 10.092], [5.756, 3.288, 11.423], [7.292, 1.156, 8.257], [1.883, 3.684, 12.729], [5.41, 6.345, 6.121], [3.961, 7.238, 9.966], [6.736, 7.254, 5.812], [0.052, 6.959, 12.278], [0.376, 8.959, 7.862], [8.032, 5.595, 8.112], [9.531, 3.603, 8.673], [0.558, 3.048, 8.695], [3.46, 4.846, 8.693], [6.916, 9.828, 6.41], [6.308, 4.693, 12.004], [6.878, 2.7, 10.413], [0.179, 8.973, 6.264], [4.008, 6.889, 5.427], [3.392, 2.081, 8.715], [5.607, 4.732, 5.797], [1.029, 4.063, 11.462], [7.649, 8.38, 6.602], [3.836, 6.4, 8.57], [9.908, 4.815, 6.292], [5.872, 1.86, 6.148], [9.387, 5.989, 11.637], [5.21, 6.528, 7.72], [1.32, 7.835, 10.008], [9.87, 0.383, 11.381], [7.77, 8.082, 8.213], [4.045, 7.762, 11.531], [9.151, 6.644, 10.166], [9.162, 8.438, 5.965], [3.307, 0.58, 8.093], [7.861, 6.759, 9.164], [0.274, 10.066, 10.353], [9.911, 4.445, 11.724], [0.934, 4.253, 6.186], [6.949, 8.108, 11.784], [4.21, 3.451, 8.979], [7.457, 1.296, 9.865], [5.413, 2.396, 12.68], [1.395, 6.943, 11.322], [7.108, 9.685, 11.934], [0.987, 2.714, 5.565], [4.394, 3.467, 10.574], [1.383, 4.032, 7.716], [1.86, 5.415, 5.553], [4.829, 0.07, 7.841], [1.091, 2.976, 10.218], [8.982, 1.338, 10.384], [2.594, 0.757, 6.638], [7.766, 3.491, 6.633], [8.762, 9.875, 12.06], [0.278, 0.039, 5.757], [2.464, 6.873, 6.024], [2.608, 7.385, 12.274], [0.528, 1.597, 7.946], [1.082, 9.231, 9.275], [1.073, 1.298, 6.416], [8.099, 3.46, 20.271], [0.92, 7.34, 20.37], [7.696, 5.49, 20.32], [2.816, 9.051, 23.667], [1.345, 9.054, 22.273], [0.458, 3.712, 20.373], [9.316, 9.062, 22.066], [2.818, 2.049, 23.666], [7.741, 9.201, 20.208], [9.342, 8.673, 19.198], [0.604, 5.605, 17.59], [1.67, 0.302, 24.088], [9.186, 3.456, 15.248], [2.817, 5.547, 23.664], [10.733, 3.8, 22.551], [4.922, 5.384, 16.759], [8.07, 5.552, 23.651], [4.115, 7.3, 24.037], [5.48, 7.301, 22.561], [9.549, 7.158, 17.769], [4.113, 0.3, 24.042], [5.42, 3.752, 20.427], [7.355, 7.36, 20.865], [8.181, 8.138, 16.719], [9.316, 2.051, 22.069], [3.607, 3.019, 17.864], [1.348, 5.55, 22.268], [5.477, 0.301, 22.564], [0.997, 5.478, 19.58], [8.036, 5.699, 16.85], [8.162, 0.766, 19.814], [6.315, 5.864, 18.894], [4.062, 9.055, 22.081], [4.503, 8.074, 17.415], [2.817, 9.778, 19.172], [9.078, 2.764, 17.903], [0.313, 0.304, 20.456], [6.592, 9.052, 22.268], [5.481, 3.8, 22.561], [9.788, 2.075, 19.643], [9.347, 5.938, 19.367], [6.594, 2.049, 22.274], [6.055, 7.525, 15.075], [10.735, 7.301, 22.55], [4.745, 9.662, 18.578], [9.367, 7.304, 24.019], [6.924, 0.299, 24.086], [8.069, 9.052, 23.653], [9.32, 5.553, 22.066], [4.831, 2.204, 16.483], [1.67, 3.801, 24.088], [9.365, 0.304, 24.029], [4.066, 2.048, 22.08], [4.984, 0.332, 17.034], [0.907, 9.129, 19.46], [6.238, 2.912, 18.055], [8.071, 2.05, 23.657], [10.732, 0.304, 22.554], [4.114, 3.797, 24.037], [6.349, 7.114, 17.107], [6.63, 2.151, 19.885], [6.594, 5.552, 22.267], [6.925, 3.805, 24.082], [1.672, 7.298, 24.082], [6.541, 8.694, 18.705], [9.364, 3.803, 24.022], [7.89, 3.728, 16.673], [4.066, 5.547, 22.08], [4.669, 4.61, 18.648], [1.348, 2.052, 22.272], [6.926, 7.303, 24.08], [2.937, 5.498, 19.061], [5.599, 0.313, 20.237], [8.165, 2.433, 13.354], [8.486, 8.172, 14.3], [5.032, 6.694, 12.305], [2.607, 6.839, 16.598], [8.065, 6.142, 12.546], [0.135, 1.149, 12.525], [4.576, 4.605, 14.107], [4.901, 9.258, 14.412], [0.753, 8.322, 17.584], [0.96, 2.985, 16.362], [3.484, 2.351, 15.073], [6.387, 3.021, 15.432], [0.868, 1.661, 18.421], [2.608, 1.693, 19.794], [2.912, 1.348, 12.572]]}, "run_times": ["melt and quench of 2 cells with the learned potential PET-MAD, 64 runs (160 atoms): 2,989 to 5,808 s each on 4 vCPUs (AMD EPYC, Intel Xeon).", "r²SCAN relaxation, 128 runs (160 atoms): 133 to 1,210 s each on 16 vCPUs (AMD EPYC, Intel Xeon).", "HSE06 single point, 4 runs (160 atoms): 426 to 1,100 s each on 16 vCPUs (AMD EPYC, Intel Xeon)."]}